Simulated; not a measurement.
{"formula": "ZrSnBr6", "space_group": "C2/m", "property": "band gap", "method": {"name": "HSE06, without phonons or spin–orbit coupling, but for the values that name the coupling", "program": "dft", "known_error": "In our tests on 31 oxides and halides of Zn, Cd, Ga, In, Ge, Sn or Sb, HSE06's gap was nearly always narrower than the measured one, by 0.55 eV on average."}, "notes": ["The change that spin–orbit coupling makes to the gap is from HSE06 made self-consistent with it.", "Coordinates of k are in the reciprocal axes of the conventional cell."], "values": {"band_gap_eV": 2.55, "gap_type": "indirect", "valence_top_at": "zone-boundary point k = (0.5, 0.5, 0)", "conduction_bottom_at": "zone-boundary point k = (0, 1, 0.5)", "least_direct_gap_eV": 2.58, "least_direct_gap_at": "zone-boundary point k = (0.5, 0.5, 0)", "band_gap_with_spin_orbit_eV": 2.51, "gap_type_with_spin_orbit": "indirect, but nearly direct", "least_direct_gap_with_spin_orbit_eV": 2.53}, "structure": {"cell": {"a": 6.963, "b": 11.431, "c": 6.874, "beta": 107.03}, "sites": [["Zr", "2a", 0, 0, 0], ["Sn", "2d", 0, 0.5, 0.5], ["Br", "4i", 0.2482, 0, 0.7781], ["Br", "8j", 0.2173, 0.1637, 0.2353]], "relaxed_in": "r²SCAN+rVV10", "starting_structure": "a calculated one from the Alexandria database"}, "ground_state": {"method": "r²SCAN+rVV10", "program": "dft", "energy_above_hull_meV_per_atom": 30, "band_gap_eV": 1.99, "band_gap_with_spin_orbit_eV": 1.96, "magnetic_order": "none"}, "run_times": {"this_property": ["HSE06 single point with band energies, 2 runs (8 atoms): 6 s (18 k-points, bands at 2 k-points) and 11 s (36 k-points, bands at 8 k-points) on 16 vCPUs (AMD EPYC).", "HSE06+SOC single point with band energies (8 atoms, 18 k-points, bands at 2 k-points): 38 s on 16 vCPUs (AMD EPYC).", "Together these used 15 vCPU-minutes."]}}